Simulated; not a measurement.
{"formula": "CaLaPd8B2", "space_group": "P6/mmm", "property": "plasma frequency and Fermi velocity", "method": {"name": "r²SCAN", "program": "The DFT code and BoltzTraP2 26.3.1", "known_error": "In our tests on 28 metals, its plasma frequencies missed the measured ones by 13% in the median and were mostly too high, most of all in the magnets Fe and FeSn, at 1.7 and 2.6 times the measured."}, "notes": ["BoltzTraP2 interpolated the bands from 95 irreducible k-points. The sums over the Fermi surface are at 300 K, without spin–orbit coupling. The plasma frequency is Drude's, unscreened. All electrons are taken to have one mean free path λ, which isn't calculated. Correlations that make electrons heavier are left out."], "values": {"plasma_frequency_eV": 4.08, "rms_fermi_velocity_1e5_m_per_s": 5.69, "resistivity_times_mean_free_path_1e-16_ohm_m2": 17.8, "lowest_plasma_frequency_eV": 3.57, "highest_plasma_frequency_eV": 4.93, "resistivity_times_mean_free_path_along_best_axis_1e-16_ohm_m2": 13.0, "resistivity_times_mean_free_path_along_worst_axis_1e-16_ohm_m2": 21.9}, "structure": {"cell": {"a": 5.478, "c": 7.578}, "sites": [["Ca", "1a", 0, 0, 0], ["La", "1b", 0, 0, 0.5], ["Pd", "2c", "1/3", "2/3", 0], ["Pd", "6i", 0.5, 0, 0.3027], ["B", "2d", "1/3", "2/3", 0.5]], "relaxed_in": "r²SCAN", "starting_structure": "a calculated one, made by putting other elements into a structure from the Materials Project or the Crystallography Open Database and relaxing it with the learned potential PET-OMat"}, "ground_state": {"method": "r²SCAN", "program": "dft", "energy_above_hull_meV_per_atom": 70, "magnetic_order": "none"}, "notes_on_the_results": {"notes": ["The plasma frequency is 3.57 eV in the ab plane and 4.93 along c, with a root mean square of 4.08. On their own k-mesh, these sums have 0.32 states per eV and atom at the Fermi level.", "The resistivity times λ is 21.9 × 10⁻¹⁶ Ω m² in the ab plane and 13.0 along c, with a harmonic mean of 17.8.", "The remaining notes are on the crystal's structure and ground state.", "The crystal lies 70 meV per atom above another structure of this formula, one from OQMD in space group P6/mmm too but with its atoms arranged differently."]}, "run_times": {"this_property": ["r²SCAN single point with band energies (12 atoms, 294 k-points, bands at 48 k-points): 18 s on 4 vCPUs (AMD EPYC).", "r²SCAN single point with band energies, 2 runs (12 atoms, 294 k-points): 11 s (bands at 95 k-points) and 23 s (bands at 320 k-points) on 16 vCPUs (AMD EPYC).", "BoltzTraP2, band interpolation and Boltzmann transport, 2 runs (12 atoms, 6 bands): 7 s (95 irreducible k-points) and 8 s (48 irreducible k-points) on 4 vCPUs (AMD EPYC).", "Together these used 11 vCPU-minutes."]}}